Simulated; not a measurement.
{"formula": "In3Te", "space_group": "R-3m", "property": "optical response and colour of a metal", "method": {"name": "r²SCAN+rVV10", "program": "dft", "known_error": "In our tests on 21 metals, its reflectance near 633 nm missed the measured one by 4 percentage points in the median, but by 19 to 28 in copper, TiN and AuAl₂, and in an earlier test by 38 in VN."}, "notes": ["The spectrum is that of independent particles, without local fields or spin–orbit coupling. The free electrons' damping isn't calculated, but taken as 0.1 eV. The transitions between bands are smeared by 0.1 eV, and their lifetimes, which would smooth peaks and dips, are left out.", "A reflectance is a flat surface's at normal incidence, and the colour is that of its mirror reflection in daylight. They and ε are means over polarisations. The film is free-standing and has that mean ε, and the sunlight is AM1.5G. The sphere is far smaller than the wavelength, and a value for a range is a mean over photon energy.", "The lowest plasmon is taken as the first energy at which ε₁ rises through zero with an ε₂ under 2, or under 5 if that zero is sharp. The strongest peak of energy loss can lie far higher. Over 8 eV ε₁ often grazes zero, so the plasmon can be many eV wide, and another zero could have counted. Its energy hasn't been tested against measurement."], "structure": {"cell": {"a": 4.147, "c": 23.181}, "sites": [["In", "3a", 0, 0, 0], ["In", "6c", 0, 0, 0.2498], ["Te", "3b", 0, 0, 0.5]], "relaxed_in": "r²SCAN+rVV10", "starting_structure": "a calculated one from the Alexandria database"}, "values": {"unscreened_plasma_energy_of_free_electrons_eV": 6.16, "least_unscreened_plasma_energy_over_polarisations_eV": 6.07, "polarisation_of_plasmon_and_onset": "none, as they are those of the mean ε", "lowest_plasmon_eV": 12.45, "interband_onset_eV": null, "reflectance_percent": {"450 nm": 69, "550 nm": 70, "633 nm": 70, "650 nm": 70}, "permittivity_at_633_nm": {"ε1": -15, "ε2": 27}, "interband_ε2": {"0.5 eV": 40, "0.75 eV": 39, "1 eV": 47, "1.25 eV": 37, "1.5 eV": 33, "2 eV": 25, "3 eV": 12, "5 eV": 3.1}, "plasmonic_quality_−ε1/ε2_at_633_nm": 0.56, "colour_CIELAB": {"L*": 87, "a*": -1, "b*": 0, "C*": 1}, "sunlight_absorbed_by_an_opaque_piece_percent": 29, "daylight_through_a_10_nm_film_percent": 16, "width_of_hyperbolic_range_eV": 0.0, "absorption_of_a_small_sphere_in_water_um2_per_um3": {"400 to 700 nm": 11, "700 to 1350 nm": 3.6}, "mean_interband_ε2_from_800_to_2500_nm": 39}, "ground_state": {"method": "r²SCAN+rVV10", "program": "dft", "energy_above_hull_meV_per_atom": 48, "magnetic_order": "none"}, "notes_on_the_results": {"notes": ["The free electrons' plasma energy is 6.16 eV (6.1 across c and 6.3 along c). With the transitions between bands, the lowest plasmon lies at 12.45 eV, where the mean ε₁ rises through zero and ε₂, with the free electrons' part, is 0.35.", "Up to 8 eV, the mean ε₂ of the transitions between bands has a local peak of 47 at 1.0 eV. It is already over 1 at 0.3 eV, the lowest energy that is looked at, so no onset is given. A clear window, in which it stays under 1 just above the plasmon, is looked for only where the plasmon lies under 5 eV.", "At 633 nm, depending on the polarisation, it reflects 71% across c and 67% along c, a contrast of 4 points.", "The absorption of a small sphere of it in water has no strong, clear peak between 0.5 and 5 eV, but rises to 168 μm² per μm³ by 5 eV. The sphere's plasmon needs ε₁ near −3.5 and a small ε₂."]}, "run_times": {"this_property": ["r²SCAN+rVV10 single point with independent-particle optics (4 atoms, 578 k-points, 289-point k-mesh for the optics, 61 bands, k·p interpolation between the k-points): 41 s on 4 vCPUs (AMD EPYC)."]}}